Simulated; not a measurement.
{"formula": "KCu3S2", "space_group": "C2/m", "property": "the band gap as a Kohn–Sham gap plus an explicit derivative discontinuity", "method": {"name": "the GLLB-SC potential, starting from the crystal as relaxed in r²SCAN", "program": "GPAW 26.7.0", "run_in": "GLLB-SC", "in_general": "Kuisma and colleagues' potential (2010) models exact exchange, and jumps when an electron is added. It runs self-consistently on the ground state's structure, in any antiferromagnetic order, without spin–orbit coupling. Against measured gaps (Tran and Blaha's list, 2017), at measured cells, ours err by 0.35 eV without bias for 29 common s–p semiconductors. They average 0.8 eV too high for 19 wide-gap insulators, and 0.9 too low for four copper(I) compounds. GPAW gives the levels and the discontinuity, and our own scripts find the band edges. Any check in JDFTx uses pseudopotentials from an atomic solver of our own, since it can't read GPAW's files."}, "structure": {"cell": {"a": 14.52, "b": 3.869, "c": 8.246, "beta": 113.04}, "sites": [["K", "4i", 0.1338, 0, 0.0434], ["Cu", "4i", 0.0649, 0, 0.4115], ["Cu", "4i", 0.31, 0, 0.5799], ["Cu", "4i", 0.4061, 0, 0.3614], ["S", "4i", 0.1935, 0, 0.691], ["S", "4i", 0.4774, 0, 0.7589]], "relaxed_in": "r²SCAN", "starting_structure": "a measured one from the Crystallography Open Database"}, "values": {"band_gap_in_GLLB-SC_in_eV": 1.66, "excess_of_the_least_direct_gap_over_the_band_gap_in_GLLB-SC_in_eV": 0.08}, "notes_on_the_results": {"notes": ["Band gap in GLLB-SC, by GPAW, on the structure that r²SCAN gave: 1.66 eV, indirect, from the zone-boundary point k = (1, 0, −0.5) to Γ. The least direct gap is 1.75 eV, at Γ. Here k is in the reciprocal axes of the conventional cell.", "The Kohn–Sham levels lie 1.18 eV apart, and the derivative discontinuity raises the empty ones by 0.48 eV.", "Band gap in r²SCAN itself, by our DFT code in the ground state: 0.77 eV, indirect, from the zone-boundary point k = (1, 0, −0.5) to Γ."]}, "run_times": {"this_calculation": ["GPAW, GLLB-SC ground state and band-edge search (12 atoms, 96 k-points): 6.3 min on 16 vCPUs (AMD EPYC)."]}}